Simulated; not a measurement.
{"formula": "InAl3As4", "space_group": "P-43m", "property": "point defect", "of": {"defect": "In on Al's site"}, "method": {"name": "DD-RSH-CAM supercell at one k-point, with the atoms relaxed from where r²SCAN left them after a search in PBEsol, and corrected for its size, with r²SCAN's changes of energy in a larger supercell of 96 atoms", "program": "VASP 6.6.1, with our DFT code for the band gap and the permittivities, and pydefect 0.10.1 for the correction", "known_error": "This sort of defect wasn't checked systematically, but donors' levels deeper than 0.1 eV were 0.4 eV from measured ones on average, and anion vacancies' 0.2 eV; those tests had no larger supercell and no relaxation in the hybrid."}, "notes": ["VASP then relaxed the perfect cell and one of the defect's structures in DD-RSH-CAM, on the same lattice. The perfect cell's atoms hardly moved. The valence-band top is the perfect cell's highest level, moved by r²SCAN's step from its k-point to the true top, and the gap of 2.3 eV is DD-RSH-CAM's by our DFT code. DD-RSH-CAM's share of exact exchange falls from 100% at short range to 11% at long range, which is the inverse of the crystal's electronic permittivity, and is half way between at 0.4 Å.", "An electron that might trap itself beside it wasn't sought. Only the nearest neighbours are listed, so longer bonds may be left out.", "The remaining notes are on the crystal's structure and ground state.", "The gap in r²SCAN is typically 20 to 30% too narrow, by our tests."], "values": {"host_band_gap_eV": 2.29, "stable_charges": [0], "transition_levels": []}, "structure": {"cell": {"a": 5.78}, "sites": [["In", "1a", 0, 0, 0], ["Al", "3c", 0, 0.5, 0.5], ["As", "4e", 0.2606, 0.2606, 0.2606]], "relaxed_in": "r²SCAN", "starting_structure": "an ordered model of a disordered alloy, made by putting other elements into a structure from the Materials Project or the Crystallography Open Database and relaxing it with the learned potential PET-OMat"}, "ground_state": {"method": "r²SCAN", "program": "our DFT code", "energy_above_hull_meV_per_atom": 11, "magnetic_order": "none"}, "notes_on_the_results": {"notes": ["Charges from +2 to −2 were calculated, in a supercell of 48 atoms whose images lie 10.0 Å apart. There, at one mean-value k-point, away from Γ, VASP relaxed 13 defect structures with PBEsol, and then, with r²SCAN, the best at each charge that the defect held. A relaxation stops, often at its first step in the second functional, once it is predicted to gain under 4 meV more in the first or 8 meV in the second, and that gain is counted. One that runs out of steps may have up to 50 meV left. The size correction (after Kumagai and Oba) uses a static permittivity of 11.2.", "With r²SCAN, VASP also relaxed the states that are stable or nearly so in a larger supercell, of 96 atoms whose images lie 14.2 Å apart, and corrected them likewise. That changed their energies by +0.01 eV at 0. DD-RSH-CAM wasn't run in that cell, and its energies at those charges are given the same changes.", "The defect is neutral at every Fermi level, with no level found in the gap. No positive state was found to be stable in the gap. No negative state was found to be stable in the gap.", "Counting from the valence-band top, the study from r²SCAN's energies, in HSE06's gap of 2.2 eV, has no level in the gap.", "At a charge of 0, it has 4 As at 2.62 Å, where Al had 4 As at 2.47 Å.", "The defect's own relaxation in DD-RSH-CAM gained 0.00 eV at 0."]}, "run_times": {"this_property": ["Our DFT code, r²SCAN DFPT permittivity and Born charges with their ground state (8 atoms, 5×5×5 k-mesh, further k-points of its own for the field's response): 25 s on 4 vCPUs (AMD EPYC).", "Our DFT code, RPA@r²SCAN dielectric matrix at one q-point with its ground state (8 atoms, 4 k-points, 805 empty bands, 150 eV screening cutoff): 10 s on 16 vCPUs (Intel Xeon).", "Our DFT code, DD-RSH-CAM single point (8 atoms, 54 k-points): 27 s on 16 vCPUs (Intel Xeon).", "Our DFT code, r²SCAN single point (8 atoms, 54 k-points): 5 s on 4 vCPUs (AMD EPYC).", "Our DFT code, HSE06 single point (8 atoms, 54 k-points): 14 s on 16 vCPUs (AMD EPYC).", "Our DFT code, r²SCAN single point with band energies (8 atoms, 5×5×5 k-mesh, bands at 4 k-points): 5 s on 4 vCPUs (AMD EPYC).", "Our DFT code, r²SCAN DFPT Γ-point phonons, permittivity and Born charges with their ground state (8 atoms, 5×5×5 k-mesh, further k-points of its own for the field's response): 29 s on 16 vCPUs (AMD EPYC).", "pydefect, finite-size charge corrections, 12 runs: 2 to 3 s each on 4 vCPUs (AMD EPYC), summing to 29 s.", "Its runs, timed or not, include those on the perfect crystal, and the semilocal search for the defect's structures."]}}